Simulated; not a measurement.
{"formula": "CaScPd2Al4", "space_group": "Amm2", "property": "orbital make-up of the electronic states", "method": {"name": "r²SCAN, with Löwdin's projections of the states", "program": "our DFT code", "known_error": "In our tests on 61 crystals, our DFT code and VASP agreed within 0.05 eV on a centre and 1 point on a share nine times in ten, but another choice of orbitals often changes a share by 10 to 60% of itself, and typically moves a centre by 0.1 eV, or by 0.3 for an early metal's d and 0.7 for a metal's p."}, "notes": ["Our DFT code projects the states on free atoms' orbitals, made orthogonal by Löwdin's method, and our own script averages over energy, so counts and shares are approximate.", "A shell's centre is the mean energy of the middle 80% of its filled states, over all its element's atoms, and its marks are the means around their 10% and 90% points. Its count includes its share of the bonds, so a formally empty shell has one too.", "Energies are from the Fermi level, and states are counted down to −12 eV, or −17 for Sc 3d and Al 3p. A shell may have gaps between its marks, so its centre is a mean and needn't be a level. Weight in a distant band can pull a mark far out, and the centre too.", "Densities of states are of both spins, and are converged to about 5%, except beside narrow peaks and in dips. Those at the Fermi level are averaged over about 0.1 eV, so beside a steep edge they take in its tail.", "The rest of the states lies in shells that aren't named, such as most elements' outer s, or in no orbital, as between the atoms. Most metals' empty p shells aren't projected on, so their neighbours' counts and shares take in part of that weight.", "The empty d shell of Ca is projected on for the shares, and not for the counts.", "The d shells of Ca and Sc are wide enough to take in part of the neighbours' states, so their weight in the filled states and at the Fermi level can be too high."], "structure": {"cell": {"a": 7.008, "b": 4.234, "c": 9.879}, "sites": [["Ca", "2a", 0, 0, 0], ["Sc", "2b", 0.5, 0, 0.1377], ["Pd", "2a", 0, 0, 0.2806], ["Pd", "2b", 0.5, 0, 0.8588], ["Al", "4c", 0.2028, 0, 0.7128], ["Al", "4c", 0.3087, 0, 0.4218]], "relaxed_in": "r²SCAN", "starting_structure": "a calculated one from the Open Quantum Materials Database"}, "values": {"filled_shells": {"Sc 3d": {"electrons_per_atom": 1.7, "centre_eV": -1.86, "lower_mark_eV": -5.3, "upper_mark_eV": -0.2}, "Pd 4d": {"electrons_per_atom": 9.3, "centre_eV": -4.01, "lower_mark_eV": -5.2, "upper_mark_eV": -2.7}, "Al 3p": {"electrons_per_atom": 2.4, "centre_eV": -2.83, "lower_mark_eV": -6.4, "upper_mark_eV": -0.5}}, "states_at_the_fermi_level_per_eV_per_atom": 0.5, "mean_states_per_eV_per_atom_in_ranges_from_the_fermi_level": {"−1.5 to 0 eV": 0.48, "−0.3 to 0 eV": 0.45, "0 to 0.3 eV": 0.48, "0 to 1.5 eV": 0.44}, "shares_at_the_fermi_level_percent": {"Al 3p": 43, "Sc 3d": 26, "Ca 3d": 10, "Pd 4d": 7, "the rest": 14}, "states_at_the_fermi_level_per_eV_per_atom_of_its_element": {"Ca 3d": 0.41, "Sc 3d": 1.03, "Pd 4d": 0.14, "Al 3p": 0.43}}, "ground_state": {"method": "r²SCAN", "program": "our DFT code", "energy_above_hull_meV_per_atom": 31, "magnetic_order": "none"}, "notes_on_the_results": {"notes": ["Within 1.5 eV of the Fermi level the density of states, per eV and atom and averaged over about 0.1 eV, is highest (0.81) at +1.40 eV. Within 1.5 eV of the Fermi level it is lowest (0.21) at +0.80 eV."]}, "run_times": {"this_property": ["Our DFT code, r²SCAN single point with density of states, 2 runs (8 atoms, 405 k-points, 2,890-point k-mesh for the density of states): 23 to 28 s each on 16 vCPUs (AMD EPYC).", "Of these, the runs added for the analysis of the shells (methods run: r²SCAN) used 6.1 vCPU-minutes.", "Of these, the runs added for the analysis of the Fermi level (methods run: r²SCAN) used 7.5 vCPU-minutes.", "A calculation may also rest on runs that weren't added for it."]}}